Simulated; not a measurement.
{"formula": "CsMn(CN)3", "space_group": "Fm-3m", "property": "plasma frequency and Fermi velocity", "method": {"name": "r²SCAN", "program": "The DFT code and BoltzTraP2 26.3.1", "known_error": "In our tests on 28 metals, its plasma frequencies missed the measured ones by 13% in the median and were mostly too high, most of all in the magnets Fe and FeSn, at 1.7 and 2.6 times the measured."}, "notes": ["Those differ slightly, which adds to the error of any difference between the runs, and can by itself fail a check.", "BoltzTraP2 interpolated the bands from 84 irreducible k-points. The sums over the Fermi surface are at 300 K, without spin–orbit coupling, averaged over magnetic domains. The plasma frequency is Drude's, unscreened. All electrons are taken to have one mean free path λ, which isn't calculated. Correlations that make electrons heavier are left out.", "These are the figures of the magnetic order that is given, and can change much with that order.", "The remaining notes are on the crystal's structure and ground state.", "Without a U, r²SCAN can turn an insulating salt or complex with moments into a metal.", "r²SCAN can give a metal moments that are too large, or that the real one lacks, and can choose the wrong order."], "structure": {"cell": {"a": 10.053}, "sites": [["Cs", "8c", 0.25, 0.25, 0.25], ["Mn", "4a", 0, 0, 0], ["Mn", "4b", 0.5, 0.5, 0.5], ["C", "24e", 0.1902, 0, 0], ["N", "24e", 0.3071, 0, 0]], "relaxed_in": "r²SCAN", "starting_structure": "a calculated one from the Materials Project"}, "values": {"plasma_frequency_eV": 1.77, "rms_fermi_velocity_1e5_m_per_s": 3.2, "resistivity_times_mean_free_path_1e-16_ohm_m2": 54.6, "spin_polarisation_of_current_percent": -100}, "ground_state": {"method": "r²SCAN", "program": "dft", "energy_above_hull_meV_per_atom": 95, "magnetic_order": "ferromagnetic"}, "notes_on_the_results": {"notes": ["The mean plasma frequency is 0.00 eV for the majority spin and 1.77 eV for the minority spin, which add in squares. In these sums the two spins have 0.00 and 0.19 states per eV and atom. With one relaxation time, the current's spin polarisation is 100%, in favour of the minority spin."]}, "run_times": {"this_property": ["r²SCAN single point with band energies, 2 runs (16 atoms, 7×7×7 k-mesh, spin-polarised): 29 s (bands at 40 k-points) and 32 s (bands at 84 k-points) on 16 vCPUs (AMD EPYC).", "r²SCAN single point with band energies, 3 runs (16 atoms, 7×7×7 k-mesh, spin-polarised): from 18 s (bands at 40 k-points) to 57 s (bands at 320 k-points) on 16 vCPUs (AMD EPYC), summing to 97 s.", "BoltzTraP2, band interpolation and Boltzmann transport, 2 runs (16 atoms, 5 bands): 4 s (40 irreducible k-points) and 4 s (84 irreducible k-points) on 4 vCPUs (AMD EPYC).", "Together these used 43 vCPU-minutes."]}}